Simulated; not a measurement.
{"formula": "SrRhZn2", "space_group": "R-3m", "property": "plasma frequency and Fermi velocity", "method": {"name": "r²SCAN", "program": "The DFT code and BoltzTraP2 26.3.1", "known_error": "In our tests on 28 metals, its plasma frequencies missed the measured ones by 13% in the median and were mostly too high, most of all in the magnets Fe and FeSn, at 1.7 and 2.6 times the measured."}, "notes": ["BoltzTraP2 interpolated the bands from 638 irreducible k-points. The sums over the Fermi surface are at 300 K, without spin–orbit coupling. The plasma frequency is Drude's, unscreened. All electrons are taken to have one mean free path λ, which isn't calculated. Correlations that make electrons heavier are left out."], "caution": "The crystal's structure or ground state is in some doubt; see the notes after the results.", "values": {"plasma_frequency_eV": 4.04, "rms_fermi_velocity_1e5_m_per_s": 5.68, "resistivity_times_mean_free_path_1e-16_ohm_m2": 19.2, "lowest_plasma_frequency_eV": 2.06, "highest_plasma_frequency_eV": 4.73, "resistivity_times_mean_free_path_along_best_axis_1e-16_ohm_m2": 14.5, "resistivity_times_mean_free_path_along_worst_axis_1e-16_ohm_m2": 54.0}, "structure": {"cell": {"a": 4.3, "c": 16.251}, "sites": [["Sr", "3a", 0, 0, 0], ["Rh", "3b", 0, 0, 0.5], ["Zn", "6c", 0, 0, 0.1962]], "relaxed_in": "r²SCAN", "starting_structure": "a calculated one from the Alexandria database"}, "ground_state": {"method": "r²SCAN", "program": "dft", "energy_above_hull_meV_per_atom": 17, "magnetic_order": "none"}, "notes_on_the_results": {"notes": ["The plasma frequency is 4.73 eV in the ab plane and 2.06 along c, with a root mean square of 4.04. On their own k-mesh, these sums have 0.42 states per eV and atom at the Fermi level.", "The resistivity times λ is 14.5 × 10⁻¹⁶ Ω m² in the ab plane and 54.0 along c, with a harmonic mean of 19.2.", "The remaining notes are on the crystal's structure and ground state.", "The crystal lies 17 meV per atom above another structure of this formula, one from Alexandria in space group Pnma."]}, "run_times": {"this_property": ["r²SCAN single point with band energies, 4 runs (4 atoms, 675 k-points): from 14 s (bands at 111 k-points) to 22 s (bands at 320 k-points) on 4 vCPUs (Intel Xeon), summing to 76 s.", "r²SCAN single point with band energies (4 atoms, 675 k-points, bands at 638 k-points): 3 s on 16 vCPUs (AMD EPYC).", "BoltzTraP2, band interpolation and Boltzmann transport, 3 runs (4 atoms, 3 bands): from 4 s (111 irreducible k-points) to 5 s (638 irreducible k-points) on 4 vCPUs (AMD EPYC), summing to 14 s.", "Together these used 6.8 vCPU-minutes."]}}